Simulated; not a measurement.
{"formula": "GaAl7O12", "space_group": "R-3", "property": "point defect", "of": {"defect": "Mn on Ga's site"}, "method": {"name": "HSE06 supercell at one k-point, with the atoms relaxed from where r²SCAN left them after a search in PBEsol, and corrected for its size, with r²SCAN's changes of energy in a larger supercell of 160 atoms", "program": "VASP 6.6.1, with our DFT code for the band gap and the permittivities, and pydefect 0.10.1 for the correction", "known_error": "Twelve levels of V to Ni in five semiconductors, none an oxide or halide, lay 0.2 eV too near the valence band on average and up to 0.75; those tests had no larger supercell and no relaxation in the hybrid."}, "notes": ["Charges from +4 to −4 were calculated, in a supercell of 80 atoms whose images lie 9.6 Å apart. There, at one mean-value k-point, away from Γ, VASP relaxed 58 defect structures with PBEsol, and then, with r²SCAN, the best at each charge that the defect held. A relaxation stops, often at its first step in the second functional, once it is predicted to gain under 4 meV more in the first or 8 meV in the second, and that gain is counted. One that runs out of steps may have up to 50 meV left. The size correction (after Kumagai and Oba) uses a static permittivity of 9.6 to 12.0 by axis.", "Only the nearest neighbours are listed, so longer bonds may be left out.", "The remaining notes are on the crystal's structure and ground state.", "The gap in r²SCAN is typically 20 to 30% too narrow, by our tests."], "caution": "Some of these results are doubtful; see the notes after them.", "structure": {"cell": {"a": 9.575, "c": 13.056}, "sites": [["Ga", "6c", 0, 0, 0.1435], ["Al", "6c", 0, 0, 0.3511], ["Al", "18f", 0.0017, 0.5011, 0.1475], ["Al", "18f", 0.0024, 0.5004, 0.3514], ["O", "18f", 0.0005, 0.347, 0.7513], ["O", "18f", 0.0025, 0.1565, 0.2523], ["O", "18f", 0.0138, 0.179, 0.5833], ["O", "18f", 0.0139, 0.8276, 0.0815]], "relaxed_in": "r²SCAN", "starting_structure": "an ordered model of a disordered alloy, made by putting other elements into a structure from the Materials Project or the Crystallography Open Database and relaxing it with the learned potential PET-OMat"}, "values": {"host_band_gap_eV": 7.45, "stable_charges": [1, 0, -1, -3], "transition_levels": [{"charges": "+1/0", "above_valence_band_eV": 2.56, "below_conduction_band_eV": 4.9}, {"charges": "0/-1", "above_valence_band_eV": 3.73, "below_conduction_band_eV": 3.72}, {"charges": "-1/-3", "above_valence_band_eV": 7.38, "below_conduction_band_eV": 0.07}], "capture_of_a_carrier": {"charge_before": -1, "captures": "hole", "zero_phonon_line_eV": 3.73, "relaxation_energy_eV": 1.51, "mean_phonon_energy_meV": 74, "huang_rhys_factor": 20.4, "classical_barrier_to_nonradiative_capture_eV": 0.82, "emission_peak_if_radiative_eV": 2.22, "emission_width_at_300_K_eV": 0.83}}, "ground_state": {"method": "r²SCAN", "program": "our DFT code", "energy_above_hull_meV_per_atom": 8, "magnetic_order": "none"}, "notes_on_the_results": {"notes": ["VASP then relaxed the perfect cell and seven of the defect's structures in HSE06, on the same lattice. The perfect cell's atoms moved by up to 0.01 Å, which gained 0.01 eV, and the defect's structures were given the same moves beforehand. The valence-band top is the perfect cell's highest level, moved by r²SCAN's step from its k-point to the true top. The gap of 7.45 eV is HSE06's by our DFT code on r²SCAN's structure, plus the 0.05 eV by which relaxing widened it at the cell's k-point.", "With r²SCAN, VASP also relaxed the states that are stable or nearly so in a larger supercell, of 160 atoms whose images lie 11.9 Å apart, and corrected them likewise. That changed their energies by −0.02 eV at +1, 0.00 eV at 0, −0.02 eV at −1, −0.08 eV at −2 and +0.04 eV at −3. HSE06 wasn't run in that cell, and its energies at those charges are given the same changes.", "As the Fermi level rises through the gap, the defect's charge goes from +1 to 0, then −1, then −3. (+1/0) lies 2.56 eV above the valence-band top and 4.90 eV below the conduction-band bottom. (0/−1) lies 3.73 eV above the valence-band top and 3.72 eV below the conduction-band bottom. (−1/−3) lies 7.38 eV above the valence-band top and 0.07 eV below the conduction-band bottom. It takes more than one electron at once (negative U), and there the charge −2 lies 0.32 eV higher.", "Counting from the valence-band top, the study from r²SCAN's energies, in HSE06's gap of 7.40 eV on r²SCAN's structure, has (+1/0) at 3.24 eV; (0/−1) at 4.18 eV; (−1/−3) at 7.38 eV.", "At a charge of +1, with three unpaired electrons and 96% of the atoms' spin on one Mn, it has 6 O at 1.87 to 1.93 Å, where Ga had 6 O at 1.89 to 2.05 Å. At a charge of 0, with four unpaired electrons and 95% of the atoms' spin on one Mn, it has 6 O at 1.89 to 2.13 Å, where Ga had 6 O at 1.89 to 2.05 Å. At a charge of −1, with five unpaired electrons and 95% of the atoms' spin on one Mn, it has 6 O at 1.99 to 2.22 Å, where Ga had 6 O at 1.89 to 2.05 Å. At a charge of −3, with five unpaired electrons and 91% of the atoms' spin on one Mn, it has 6 O at 2.00 to 2.32 Å, where Ga had 6 O at 1.89 to 2.05 Å, and lies 0.3 Å off the site, and one Ga atom has moved 0.9 Å towards the defect's site.", "The defect's own relaxation in HSE06 gained 0.21 eV at +4, 0.01 eV at +1, 0.01 eV at 0, 0.01 eV at −1, 0.04 eV at −2, 0.02 eV at −3 and 0.02 eV at −4.", "At a charge of −1 the defect can capture a hole from the valence-band top, which frees 3.73 eV. The atoms then move, by 1.9 amu^½ Å in mass-weighted distance, and give 1.51 eV to phonons, so the emission peaks at 2.22 eV. Of that relaxation, 0.49 eV is the correction for the cell's size, mostly for the ions' polarisation beyond it. The motion and its forces are only those within the cell. By the forces that set off that motion, the phonons' mean energy is 74 meV, and so the Huang–Rhys factor is 20. That makes the band 0.79 eV wide at half its height in the cold, and 0.83 eV at 300 K. The two states' parabolas cross 0.82 eV up, which is the classical barrier to capture without light. Any error in HSE06's gap passes into these energies. Stiff modes rule the phonons' mean energy, so the Huang–Rhys factor is a lower bound. This isn't the light of a transition within Mn's own d or f shells, which wasn't calculated. In our one test, HSE06 put the emission of C in GaN 0.6 eV too low.", "Where Mn has a partly filled d or f shell, its levels are less sure, since its starting structures and spins are r²SCAN's, and a hybrid too can misplace such a shell. That near the conduction-band bottom, and at so high a charge, (−1/−3) may not lie in the gap at all, given the error of the correction for the cell's size.", "In the study in r²SCAN, the last electron at a charge of −3 is bound hardly more deeply, if at all, than one that traps itself in the perfect crystal, which gains 0.56 eV with its self-interaction avoided. So it may belong or pass to the host, and that charge may not be stable. HSE06 often makes so wide a gap too narrow, by a few tenths of an eV or, in the widest, by over 2 eV, so levels may lie further from one edge or both than is given, and one just inside the true gap may be missed."]}, "run_times": {"this_property": ["Our DFT code, r²SCAN single point (40 atoms, 32 k-points): 21 s on 4 vCPUs (AMD EPYC 7R32).", "Our DFT code, HSE06 single point with band energies (40 atoms, 3×3×3 k-mesh, bands at 4 k-points): 71 s on 16 vCPUs (AMD EPYC 9R45).", "Our DFT code, r²SCAN single point with band energies (40 atoms, 54 k-points, bands at 4 k-points): 31 s on 4 vCPUs (AMD EPYC 7R43).", "Our DFT code, r²SCAN DFPT Γ-point phonons, permittivity and Born charges with their ground state (40 atoms, 32 k-points, further k-points of its own for the field's response): 69 s on 16 vCPUs (AMD EPYC).", "pydefect, finite-size charge corrections, 68 runs: 2 to 3 s each on 4 vCPUs, summing to 2.6 min.", "Its runs, timed or not, include those on the perfect crystal, and the semilocal search for the defect's structures."]}}